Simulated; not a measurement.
{"film": "amorphous In–Sn–Zn oxide (In:Sn:Zn = 4:1:1)", "defect": "an oxygen vacancy", "series": "Oxygen vacancies in amorphous In–Sn–Zn oxide (In:Sn:Zn = 4:1:1), from site to site", "method": "Plane-wave PAW DFT in our DFT code, at the one k-point (¼, ¼, ¼) and at the film's own fixed lattice. r²SCAN found the structures, with the middle of a smooth cutoff at 330 eV in the searches and then at 540 eV. HSE06, DD-PBE0 and HISS are single points at those structures, at 510 eV. DD-PBE0 has 1/ε∞ = 0.248 of exact exchange, by the film's calculated ε∞, and HISS is a double range-separated hybrid. An even number of electrons was relaxed without spin, and then tested for a lower magnetic state in r²SCAN, but in the hybrids only at saddles with a narrow gap. \"HSE06, relaxed\" is no single point, but has each structure converged again in HSE06. At each charge DFT relaxed starting structures about the site, and for a full shell that stayed there a learned potential proposed more. The lowest form at the site was taken, which needn't be the lowest in the cell. Where hops were searched, it then settled, step by step, into any lower minimum that it reaches with its electrons kept, either over less than 0.2 eV or, if that minimum is no hop away, by a way no higher than its lowest hop. Values are for the settled form unless they say otherwise. A vacancy lies at that O site of the perfect film which is left over when all O are matched to those by the least movement, so it can move while trapped electrons stay on some of the same metals. An ionised one often settles at another site, and its main level then includes that move. Annealing, which wasn't done, would let an ionised one find lower sites and the glass close up further about it, and so raise its levels. Where no other start held two electrons, some moved metals or an O by 1 to 3 Å to make room for them, and how fast such a form arises is unknown. A formation energy has the Fermi level at the conduction edge, counts O from ½O₂ and H from ½H₂ at rest, and has Kumagai and Oba's correction for a charge's images. A level (q/q′) is the Fermi level at which those charges tie. Levels are counted from the same method's conduction edge in the perfect cell, with its atoms at rest, so a negative one is in the gap and a positive one in the band. That edge is at Γ, from a 2×2×2 mesh. Electrons that spread over more than a quarter of the atoms are the band's, and give no value. Atoms' shares and charges, lengths and harmonic wavenumbers are r²SCAN's. A free energy adds the ideal gas and three modes for each atom that comes or goes, and no other change in the film's vibrations or edges. To see whether the glass itself had relaxed, each full shell's form was undone, with any missing O put back in the best of up to 25 holes. A form one hop away wasn't, and may include such a gain. It's the end of one of the lowest few hops, and others may end lower. A metal counts as bonded to O and to H within 2.65 and 2.45 Å for In, 2.6 and 2.35 Å for Sn and 2.5 and 2.25 Å for Zn. A bond to O is broken or made if it passes that by 0.15 Å on both sides. Coordinates are in Å from the O, the vacant site, the H or the middle of two H.", "film's_making": "The film is modelled by 6 cubic and periodic cells of 150 atoms, with no surface and no hydrogen of their own. They're fully oxidised (In at +3, Sn at +4, Zn at +2), so no cation dopes them, and they have no carriers. A learned potential cooled each from a melt, at 30 K/ps from 1,900 to 700 K, at no pressure. Its cations began mixed at random, and cells so small can't show whether they would separate. r²SCAN relaxed the cells to zero pressure, though a cube keeps a shear stress, mostly of 1 to 2 GPa, and aged them: it put a vacancy (neutral, and +2) or a proton at each O, or a hydride beside each metal atom, relaxed, undid that and relaxed again, and kept forms that were over 0.04 eV lower with no O–O or metal–metal bond. A wider search can still find lower ones. A sputtered or ALD film isn't made so, and its structure may differ.", "known_errors": "A random sample of defects was repeated, across some tens of amorphous oxides of In or Sn with various other cations. At the same structures, 34 r²SCAN levels differed in VASP by 0.03 eV, and 70 formation energies by 0.05 (root mean squares; 2 and 4% of the gap). From each method's conduction edge, 136 levels lay on average 0.53 eV higher in r²SCAN than in the RPA with G₀W₀'s edge, and 0.38 higher in HSE06 (20 and 14% of G₀W₀'s gap). DD-PBE0's and HISS's differed from the RPA's by 2 and 4% of it (root mean squares), though their gaps are 19 and 23% wider. None of those was a one-electron level, or that of a hydroxyl's own search. The following tests are of the same methods in amorphous In–Ga–Zn oxides, and not in this film. At 34 sites r²SCAN's search was repeated with twice the effort and another seed. Of their 60 forms, 49 kept their energy within 0.05 eV. Seven came out lower, by up to 0.4 eV (about 30% of r²SCAN's gap), and four higher, by up to 0.75. Forms in five compositions were relaxed again in cells eight times as large, in r²SCAN at the lower cutoff and with no new search. Some bare vacancies then gave their electrons to the band, and fell by 0.4 to 1.5 eV (30% of r²SCAN's gap or more), so the small cell can hold forms that a film wouldn't. They were all three neutral ones whose filled level lay within 0.3 eV of the conduction edge, three of 13 from there to 0.7, and seven of nine at +1 within 0.6, but none of 13 deeper forms. With electrons kept at the defect, 39 levels moved by 0.05 eV (root mean square; 4% of that gap), and 81 formation energies by 0.06, but 20 others, in which more than five atoms move over 0.5 Å, by 0.18 (15%). Where the ionised vacancy barely stays at its site, how far it settles depends on the search. ", "lab_check": "Nothing that this method gives for defects in this film has been checked against measurements. Against six measured amorphous oxides with Sn or Mg, HSE06's gaps were on average 31% too narrow, and HISS's and DD-PBE0's 12 and 15% off (root mean squares). What follows is of the same method in oxides of In, Ga and Zn alone. We found no measured thermodynamic level or formation energy of this defect in an amorphous film, so those and their trends with composition are unchecked. In crystalline ZnO, each method makes the vacancy deep, with no stable +1 charge, as is observed. Its filled level's depth there was 32% (1.0 eV) less than its absorption peak's energy in HSE06, which misses our bar of 0.8 eV, and 9 to 11% less in DD-PBE0 and HISS. With no bar set, 53 neutral vacancies' filled levels in amorphous InGaZnO₄ were compared with the mean optical depths of states in two sorts of transistor, which were put down to vacancies only by comparison with DFT. On average HSE06's were 17 and 31% too shallow, DD-PBE0's 36 and 13% too deep, and HISS's within 15%. HSE06's gap of amorphous InGaZnO₄ is 21% under measured ones, and DD-PBE0's and HISS's are 8 to 9% over.", "cell": {"atoms": "In40 Sn10 Zn10 O90", "side_Å": 12.44, "film's_density_g/cm³": 6.72}, "site": "cell 4, site 105 (In2Zn2), an O that was chosen at random, apart from its cell's others", "that_O_in_the_perfect_film": {"its_metals_(and_how_many_O_each_has)": "Zn at 1.90 Å (4 O), Zn at 1.95 Å (4 O), In at 2.07 Å (6 O), In at 2.35 Å (6 O)", "Bader_charge_e": -1.28, "electron's_potential_energy_over_the_mean_at_O_eV": 0.01, "atoms_within_3.5_Å_xyz": "O 0.00 0.00 0.00; Zn -0.21 -0.40 1.84; Zn 1.46 1.25 -0.32; In -1.93 0.44 -0.61; In 0.71 -1.61 -1.56; O 1.97 0.07 -1.87; O -0.80 0.60 -2.54; O -0.27 -2.39 1.54; O -1.48 -1.90 -1.55; O 1.68 -0.27 2.40; O -3.04 -0.74 0.65; O 0.90 3.09 -0.30; O -2.26 2.25 0.61; O 2.32 -2.31 -0.32; In -2.14 -2.64 0.61; O 3.31 0.96 0.25; O -1.42 0.33 3.14"}, "cell's_gap_eV": {"r²SCAN": 0.9, "HSE06": 1.91, "DD-PBE0": 2.58, "HISS": 2.82, "HSE06, relaxed": 1.98}, "calculated_static_permittivity_in_the_correction": 15.4, "charges": [{"charge": "+2", "starting_structures": "23, of which 23 went to another place or bonding", "has_settled_at_another_O_site": {"its_metals_(and_how_many_O_each_has)": "In at 2.15 Å (5 O), In at 2.16 Å (6 O), In at 2.16 Å (5 O), Zn at 2.30 Å (6 O)", "Bader_charge_e": -1.28, "electron's_potential_energy_over_the_mean_at_O_eV": 0.45}, "from_the_chosen_site_Å": 5.32, "film's_change": {"furthest_move": "O by 3.44 Å", "move_over_0.5_Å": "13 O and 1 In", "bonds_broken": "6 In–O, 1 Sn–O and 5 Zn–O", "bonds_made": "10 In–O, 2 Sn–O and 5 Zn–O"}, "atoms_within_3.5_Å_xyz": "O 1.30 0.21 -0.85; In 0.15 1.89 -0.98; In 0.60 -1.97 -0.67; In -2.04 -0.89 0.86; O -1.55 -0.91 -1.69; Zn 2.27 0.25 1.02; O -0.58 -2.35 1.01; O -2.43 0.98 0.01; O -0.92 0.36 2.49; O 2.27 -1.87 0.56; O 1.81 2.02 1.72; O -0.08 3.28 0.56; O -1.30 2.17 -2.35; O 1.10 -1.87 -2.72; In -0.24 2.39 2.52", "formation_energy_eV": {"r²SCAN": 1.36, "HSE06": 1.47, "DD-PBE0": 2.08, "HISS": 2.62, "HSE06, relaxed": 1.59}, "of_which_the_images'_correction_in_r²SCAN_eV": 0.33, "a_lower_form_one_hop_away": {"hop": "the vacancy moves", "barrier_in_r²SCAN_eV": 0.24, "formation_energy_eV": {"r²SCAN": 1.03, "HSE06": 1.08, "DD-PBE0": 1.68, "HISS": 2.09, "HSE06, relaxed": 1.17}}}, {"charge": "+1", "starting_structures": "2, of which 2 gave electrons to the conduction band", "no_form": "r²SCAN found none here, and the hybrids weren't tried."}, {"charge": "0", "starting_structures": "35, of which 11 gave electrons to the conduction band", "trapped_electrons": {"of_the_highest_filled_level": "In with 4 O has 14% (and gains 0.53 e), Zn with 3 O has 11% (and gains 0.30 e)", "closest_of_those_metals": "In–Zn at 2.58 Å, against 3.11 in the perfect film"}, "film's_change": {"furthest_move": "O by 1.09 Å", "move_over_0.5_Å": "5 O and 2 In", "bonds_broken": "3 In–O", "bonds_made": "4 In–O and 1 Zn–O"}, "atoms_within_3.5_Å_xyz": "Zn -0.22 -0.20 1.46; In -1.80 0.60 -0.41; Zn 1.52 1.24 0.00; O -0.04 -1.93 0.58; O 1.76 0.01 -1.56; In 0.71 -1.83 -1.54; O 1.45 0.49 2.11; O -0.81 0.53 -2.43; O -1.57 -2.02 -1.67; O -2.99 -0.75 0.66; O 0.97 3.06 -0.30; O -1.26 0.33 3.10; In -2.05 -2.64 0.47; O -2.29 2.39 0.77; Zn 1.68 -2.67 1.41", "trapped_electrons'_Kohn–Sham_level_eV": {"r²SCAN": 0.2, "HSE06": -0.1, "DD-PBE0": -0.68, "HISS": -0.35, "HSE06, relaxed": -0.44}, "formation_energy_eV": {"r²SCAN": 2.52, "HSE06": 2.38, "DD-PBE0": 2.42, "HISS": 2.91, "HSE06, relaxed": 2.35}}], "level_(+2/0)_from_the_conduction_edge_eV": {"r²SCAN": 0.58, "HSE06": 0.46, "DD-PBE0": 0.17, "HISS": 0.14, "HSE06, relaxed": 0.38}, "that_level_with_the_lower_forms_one_hop_away_eV": {"r²SCAN": 0.74, "HSE06": 0.65, "DD-PBE0": 0.37, "HISS": 0.41, "HSE06, relaxed": 0.59}, "stable_charge_at_the_conduction_edge,_before_any_hop": {"r²SCAN": "+2", "HSE06": "+2", "DD-PBE0": "+2", "HISS": "+2", "HSE06, relaxed": "+2"}, "those_methods_agree_on_it": true, "notes": ["At charge +2, the film doesn't go back once the defect is undone, but in r²SCAN stays 0.20 eV over where it began.", "At charge 0, in r²SCAN and HSE06, the highest filled level lies over the conduction edge or within 0.3 eV of it, so in a larger cell the band may take its electrons.", "At charge 0, r²SCAN's search found a way under 0.2 eV high on which it gives electrons to the conduction band."], "note_on_the_runs": "A run of rough relaxations has up to four, with the time of all and the steps of the longest.", "run_times": ["rough r²SCAN relaxations of a search, in our DFT code, 40 runs (149 to 150 atoms): 55 to 2,659 s each on 4 vCPUs (AMD EPYC, AMD EPYC 9755, Intel Xeon).", "relaxations with a learned potential, and not DFT (149 atoms): 5 s on one shared H100.", "r²SCAN relaxation and single point, in our DFT code, 4 runs (149 to 150 atoms): 129 to 309 s each on 8 vCPUs (AMD EPYC, Intel Xeon).", "single points in HSE06, DD-PBE0, HISS, with the search for lower states, in our DFT code, 3 runs (149 to 150 atoms): 35 to 50 s each on one H100.", "HSE06 relaxation and single point, in our DFT code, 3 runs (149 to 150 atoms): 21 to 26 s each on one H100.", "the molecule O₂ in each method, in our DFT code (2 atoms): 44 s on one H200.", "r²SCAN force constants by finite differences, in our DFT code (150 atoms): 233 s on 8 vCPUs (AMD EPYC).", "single points in r²SCAN, HSE06, DD-PBE0, HISS, with the search for lower states, in our DFT code (150 atoms): 99 s on one H100.", "single points in HSE06, with the search for lower states, in our DFT code (150 atoms): 33 s on one H100."]}